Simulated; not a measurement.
{"title": "A matched pair for the selective deposition of Ru: RuO₄, with Et₂S as the inhibitor, on TiN(100) and on Si₃N₄", "precursor": "RuO₄ [ruthenium tetroxide]", "inhibitor": "Et₂S [diethyl sulfide]", "co-reactant": "H₂ [hydrogen]", "series": ["Selective deposition: RuO₄ [ruthenium tetroxide], after each inhibitor, on two surfaces. The first is bare TiN(100), and the second is amorphous Si₃N₄ with 4.3 NH₂ and 4.3 NH per nm²"], "method": "Plane-wave PAW DFT, on periodic slabs. Learned potentials quenched any glass and proposed the poses and paths, and r²SCAN+rVV10 refined the lowest, so it gives the structures, bond lengths and charges. The other functionals' energies are single points on those structures, with hybrids only where the slab has a gap. A lower pose or path may exist, and only a few sorts of first reaction were searched. On a layer those were up to three sorts at what is left of the surface, and one attack on the inhibitor.", "known_errors": "Such calculations failed our test of whether they predict a measured selectivity. A kinetic rule, which we fixed beforehand, turned their energies into a call of growth on one surface, on the other, or with no selectivity. It was right for 22 of 50 published cases (44%), where always saying “no selectivity” is right for 25. Of the 25 selective cases it got 6 and had 3 backwards, and it called 9 of the other 25 selective. Where all the functionals agreed it was right for 19 of 38. On 24 further cases it got 11, as does that same guess. This tests the slabs, the energies and that rule together, and says nothing of any one energy's accuracy. The simpler comparisons of rates that are given here weren't tested themselves, and neither they nor the methods' agreement should be read as a forecast of whether or where a film grows. Each surface is one small, ideal patch, which is taken to stay as it is. A rate is that of the most reactive site that was found, however scarce, so a face with few such sites can seem as reactive as one with many. Steps, grain boundaries, dirt, later reactions, the precursor's decomposition in the gas and the growth of nuclei are left out, so a ratio of first steps' rates isn't a film's selectivity. This method's transition states missed our check against measurements: r²SCAN+rVV10 put 18 of 19, mostly of small molecules on silicon and metals, lower against the gas than experiments do, and was off by 0.38 eV on average (76% of their mean size, or 3.7 decades in a rate at 250 °C), and rev-vdW-DF2 by 0.30 eV (59%). A second check judged r²SCAN+rVV10's mean errors by pass marks that we fixed beforehand. Its measurements are mostly of small molecules, and its desorptions mostly of weakly bound ones, near 200 K. The 55 free-energy barriers to desorption from metals were 22% off, mostly too high, which passes, but is no better than guessing one value for all (rev-vdW-DF2 was 30% off, mostly too low, and misses). Without Au and Ag r²SCAN+rVV10's error is 32%, which would miss. The 31 on bare oxides and graphite were 18% off, which passes (rev-vdW-DF2 was 29% off, and misses). The 20 prefactors of desorption were 1.5 decades off, mostly too high, which only just passes, but is no better than guessing one value for all. The 16 free-energy barriers to a first reaction on metals were 26% off, mostly too low, which misses (rev-vdW-DF2 was 26% off, mostly too low, and misses). The 14 free-energy barriers to a layer's decomposition on metals were 51% off, mostly too high, which misses, and is no better than guessing one value for all (rev-vdW-DF2 was 50% off, and misses). The worst was four times too high, in a perfect layer that left its fragments no free site, and 3 more layers gave no value. The 10 chances that a precursor reacts at a collision were 4.2 decades off, too high in 8, which misses, and is no better than guessing one value for all (rev-vdW-DF2 was 4.0 decades off, too high in 8, and misses). About half of those references are our estimates from the dose that saturates a face, whereas the calculation is for its best site. The 12 chances that H₂ or CH₄ reacts at a collision with a metal were 1.6 decades off, too high in 12, which passes (rev-vdW-DF2 was 1.0 decades off, too high in 10, and passes). The 43 full layers' densities were 27% off, which misses. On metals the outcome was right for 42 of 43 molecules that react on heating, and 18 of 27 that leave whole, which misses. Another 5 of its slowest cases hadn't ended. No rate was checked for a precursor of Mo, Ru or Hf, on a native oxide, or for any precursor on a layer. The Si₃N₄ slab isn't in its lowest form. The values here count from the slab as it was prepared, unless they say otherwise.", "definitions": "Energies are electronic ones, in eV, with no zero-point term. A binding energy, a top and a reaction energy count from the surface and the molecule apart, and are negative where they lie lower. A reaction's top is its highest saddle, or what stands in for one, and its products may lie higher still. Its barrier is that top above the whole molecule's bound state, as it's given. No barrier was searched between that state and the gas or a path's start, so the desorption barrier is taken as the binding's size. A reaction's values are those of the site where its path was followed, and its product may lie lower at another. A table of the fastest reaction's rates takes each method's own fastest at each temperature. But on a layer each reaction's way in from the gas was followed too, and gives the top where it's the harder step. A layer's loss counts from the intact layer, with any co-reactant apart. It's that of one of the better-held molecules, so a weaker one may go sooner, and the last ones later. A method that has no value for it is given r²SCAN+rVV10's in the fates. Those and the uptakes are a freshly dosed layer's, before any co-reactant. A star marks what is bound to the surface, and ·H a molecule or ligand that has taken up a hydrogen.", "rates": {"about": "Rates are by transition-state theory, from each named method's energies on r²SCAN+rVV10's structures, with a value for each temperature. The spread is the range of the methods' logarithms. rev-vdW-DF2 and optB88-vdW are close kin, so their agreement shows little. Gases are ideal, with their translation, rigid rotation, symmetry number and spin. Calculated vibrations are r²SCAN+rVV10's harmonic ones, of the whole molecule and of the surface's light atoms that it engages. A small imaginary one counts as real, and any under 50 cm⁻¹ is raised to that. Vibrations from the clean face are r²SCAN+rVV10's harmonic ones for the same sort of state without the inhibitor, so they leave out any entropy that crowding takes. Estimated vibrations come from a rule of ours, which turns a gas's rigid motions into soft vibrations and is fitted to calculated ones, so their prefactors are only typical ones. On 919 calculated states, most of them outside that fit, it misses the free energy's thermal part by 12% on average (about 13-fold in a rate at 280 °C), and by far more with bulky ligands, so it's shifted to match a like calculated state where there is one. Every site is taken to cover 0.2 nm², to match the calculated one, to ignore its neighbours and to trap each molecule that strikes it while it's empty. Desorption follows from that by detailed balance. “At once” marks a constant over kT/h, about 10¹³ s⁻¹, where this theory fails and no spread is given. A reaction's rate is how fast an unreacted site is converted for good, if that were its only reaction. A product can fall back until its by-product leaves, or until a further step uses it up, which is assumed to take a second. Only the time that a site spends unreacted is counted, so a rate can exceed that step's. A layer's group that leaves as a molecule counts as lost only once it's in the gas. An H atom that splits off an arriving molecule on a metal is assumed not to return. The rate includes the wait for a molecule, so it can't exceed the collisions, and methods that all reach that limit may still differ on the barrier. Tunnelling, other conformers and a weakly bound molecule's free gliding are left out, so the spread isn't the whole error. These are single steps on an ideal face, and not rates of growth.", "celsius": [150, 250, 350], "pressures_Pa": {"precursor": 10, "inhibitor": 100, "co-reactant": 100}}, "surfaces": {"TiN(100)": {"is": "bare TiN(100)", "work_function_eV": {"r²SCAN+rVV10": 2.79}}, "Si₃N₄": {"is": "amorphous Si₃N₄ with 4.3 NH₂ and 4.3 NH per nm²", "note": "This is one patch of 1.2 nm² of one glass, whose sites differ from each other and from other patches'. Its top has tetrahedra that share an edge, which may be unusually reactive.", "slab's_band_edges_from_the_vacuum_eV": {"r²SCAN+rVV10": {"highest_filled": -4.53, "lowest_empty": -0.76}, "HSE06-D3(BJ)": {"highest_filled": -5.15, "lowest_empty": -0.75}}}}, "precursor_on_the_clean_surfaces": {"TiN(100)": {"cell": "1.16 nm², 104 atoms before the gas, 3×3 k-points and 540 eV", "doubts": ["Some of these results are doubtful; see the notes after them."], "whole_molecule": {"held_by": "4 bonds between its O and the face's Ti and 1 bond between its Ru and the face's N", "shortest_distances_Å": {"its O to the face's Ti": 1.73, "its Ru to the face's N": 1.98}, "its_most_stretched_bond": "Ru–O, by 22%", "bader_charge_of_the_bound_molecule_e": -2.63, "binding_energy_eV": {"r²SCAN+rVV10": -8.75, "rev-vdW-DF2": -7.29, "optB88-vdW": -7.72, "spread": "1.46 eV (17%)"}, "vibrations": "calculated", "desorption": {"log10_rate_constant_per_second": {"r²SCAN+rVV10": [-85.8, -66.1, -52.7], "rev-vdW-DF2": [-68.4, -51.9, -40.8], "optB88-vdW": [-73.5, -56.1, -44.3], "spread": [17.4, 14.2, 11.9]}}}, "fastest_reaction_by_r²SCAN+rVV10_at_250_C": {"equation": "RuO₄ → RuO₂* + O* + O*, in which further bonds part too", "doubts": ["Some of these results are doubtful; see the notes after them."], "sort": "scission of its Ru–O bond", "lengths_at_its_top_Å": {"Ru–O, parting": 2.93}, "bader_charge_of_the_gas's_atoms_at_its_end_e": -3.13, "barrier_eV": {"r²SCAN+rVV10": 1.77, "rev-vdW-DF2": 1.67, "optB88-vdW": 1.65, "spread": "0.12 eV (7%)"}, "top_eV": {"r²SCAN+rVV10": -6.99, "rev-vdW-DF2": -5.62, "optB88-vdW": -6.07, "spread": "1.37 eV (20%)"}, "reaction_energy_eV": {"r²SCAN+rVV10": -7.85, "rev-vdW-DF2": -6.43, "optB88-vdW": -6.95, "spread": "1.42 eV (18%)"}, "vibrations": "calculated", "notes_on_the_results": {"doubts": ["By r²SCAN+rVV10 at 250 °C its product mostly falls back, so its rate rests on the assumed further step, and would be higher if that is quicker.", "One of its bonds parts where no saddle was located, so its saddle is that of another stage.", "Bonds other than its own changed too, and the energies include that."]}}, "notes_on_the_results": {"doubts": ["The bound molecule has a bond far longer than in the gas (Ru–O, by 22%), so it's only loosely called whole."]}}, "Si₃N₄": {"cell": "1.16 nm², 105 atoms before the gas, 1×1 k-points and 540 eV", "doubts": ["Some of these results are doubtful; see the notes after them."], "whole_molecule": {"held_by": "2 bonds between its O and the face's Si and 2 bonds between its Ru and the face's N", "shortest_distances_Å": {"its O to the face's Si": 1.71, "its Ru to the face's N": 2.25}, "its_most_stretched_bond": "Ru–O, by 12%", "bader_charge_of_the_bound_molecule_e": -1.37, "binding_energy_eV": {"r²SCAN+rVV10": -1.02, "rev-vdW-DF2": -0.7, "optB88-vdW": -0.89, "HSE06-D3(BJ)": -0.78, "spread": "0.32 eV (31%)"}, "vibrations": "calculated", "desorption": {"log10_rate_constant_per_second": {"r²SCAN+rVV10": [6.9, 9.0, 10.4], "rev-vdW-DF2": [10.8, 12.2, 13.1], "optB88-vdW": [8.5, 10.3, 11.5], "HSE06-D3(BJ)": [9.8, 11.4, 12.4], "spread": [3.9, 3.2, 2.7]}}}, "fastest_reaction_by_r²SCAN+rVV10_at_250_C": {"equation": "RuO₄ → RuO₄*, with new covalent bonds", "doubts": ["Some of these results are doubtful; see the notes after them."], "sort": "a reaction in which the face's Si–N bond parts", "lengths_at_its_top_Å": {"Si–N, parting": 2.58, "O–N, forming": 2.94, "O–Si, forming": 3.66}, "bader_charge_of_the_gas's_atoms_at_its_end_e": -1.26, "barrier_eV": {"r²SCAN+rVV10": 1.43, "rev-vdW-DF2": 1.03, "optB88-vdW": 1.08, "HSE06-D3(BJ)": 1.33, "spread": "0.40 eV (28%)"}, "top_eV": {"r²SCAN+rVV10": 0.4, "rev-vdW-DF2": 0.33, "optB88-vdW": 0.19, "HSE06-D3(BJ)": 0.55, "spread": "0.36 eV (90%)"}, "reaction_energy_eV": {"r²SCAN+rVV10": -1.44, "rev-vdW-DF2": -0.91, "optB88-vdW": -1.12, "HSE06-D3(BJ)": -1.99, "spread": "1.08 eV (75%)"}, "vibrations": "calculated and estimated", "notes_on_the_results": {"doubts": ["Its top has no imaginary vibration among the atoms that were moved, so it's very flat, or needs more of the face to move.", "Its reaction energy is that of a lower form of the product, to which no way was calculated."]}}, "other_reactions": [{"equation": "N–H* + RuO₄ → N–RuO₃(OH)*", "doubts": ["Some of these results are doubtful; see the notes after them."], "r²SCAN+rVV10": {"top_eV": 0.21, "reaction_energy_eV": -0.33}, "notes_on_the_results": {"doubts": ["At 250 °C its product mostly falls back.", "The total spin changes on its way, and that crossing wasn't calculated.", "A path with a saddle 0.94 eV lower was passed over, for its poorer product or its other stages."]}}], "notes_on_the_results": {"doubts": ["In r²SCAN+rVV10 both the bound molecule and the face have gained spin, so an electron has probably moved between them, and the binding includes that.", "D3's coefficients for Ru switch near these structures, by a step of about 0.11 eV for each such atom, so HSE06-D3(BJ)'s values are less sure.", "The program warned of the electronic state or energy of the bound molecule (changed order)."]}}}, "inhibitor_on_the_clean_surfaces": {"TiN(100)": {"cell": "1.16 nm², 104 atoms before the gas, 3×3 k-points and 510 eV", "whole_molecule": {"held_by": "1 bond between its S and the face's Ti", "shortest_distances_Å": {"its S to the face's Ti": 2.68}, "bader_charge_of_the_bound_molecule_e": -0.03, "binding_energy_eV": {"r²SCAN+rVV10": -1.07, "rev-vdW-DF2": -0.94, "optB88-vdW": -1.06, "spread": "0.13 eV (12%)"}, "vibrations": "calculated", "desorption": {"log10_prefactor_per_second_at_250_C": 16.8, "log10_rate_constant_per_second": {"r²SCAN+rVV10": [5.2, 7.4, 8.9], "rev-vdW-DF2": [6.7, 8.7, 9.9], "optB88-vdW": [5.3, 7.5, 9.0], "spread": [1.5, 1.3, 1.0]}}}, "fastest_reaction_by_r²SCAN+rVV10_at_250_C": {"equation": "Et₂S → C₂H₅S* + C₂H₅*", "doubts": ["Some of these results are doubtful; see the notes after them."], "sort": "scission of its C–S bond", "lengths_at_its_top_Å": {"C–S, parting": 2.55}, "bader_charge_of_the_gas's_atoms_at_its_end_e": -1.12, "barrier_eV": {"r²SCAN+rVV10": 1.08, "rev-vdW-DF2": 1.16, "optB88-vdW": 1.1, "spread": "0.08 eV (7%)"}, "top_eV": {"r²SCAN+rVV10": 0.01, "rev-vdW-DF2": 0.22, "optB88-vdW": 0.04, "spread": "0.21 eV"}, "reaction_energy_eV": {"r²SCAN+rVV10": -1.66, "rev-vdW-DF2": -1.25, "optB88-vdW": -1.5, "spread": "0.41 eV (25%)"}, "vibrations": "calculated", "log10_prefactor_per_second_at_250_C": 14.3, "notes_on_the_results": {"doubts": ["Its reaction energy is that of a lower form of the product, to which no way was calculated."]}}, "log10_rate_of_the_fastest_reaction_per_site_per_second": {"r²SCAN+rVV10": [2.0, 2.5, 1.9], "rev-vdW-DF2": [-0.1, 0.2, -1.4], "optB88-vdW": [1.8, 2.2, 0.6], "spread": [2.1, 2.3, 3.3]}, "other_reactions": [{"equation": "Et₂S → C₄H₉S* + H*, by C–H scission, with the H going to the face's N", "r²SCAN+rVV10": {"top_eV": 0.15, "reaction_energy_eV": 0.0}, "notes_on_the_results": {"doubts": ["At 250 °C its product mostly falls back."]}}, {"equation": "Et₂S → C₄H₉S* + H*, by C–H scission, on the face's metal atoms", "r²SCAN+rVV10": {"top_eV": 0.57, "reaction_energy_eV": -0.63}}]}, "Si₃N₄": {"cell": "1.16 nm², 105 atoms before the gas, 1×1 k-points and 510 eV", "whole_molecule": {"held_by": "1 hydrogen bond between its S and the face's H", "shortest_distances_Å": {"its S to the face's H": 2.45}, "bader_charge_of_the_bound_molecule_e": 0.01, "binding_energy_eV": {"r²SCAN+rVV10": -0.66, "rev-vdW-DF2": -0.59, "optB88-vdW": -0.77, "HSE06-D3(BJ)": -0.75, "ωB97M-V": -0.71, "spread": "0.18 eV (27%)"}, "vibrations": "calculated", "desorption": {"log10_prefactor_per_second_at_250_C": 16.3, "log10_rate_constant_per_second": {"r²SCAN+rVV10": [9.7, 10.9, 11.8], "rev-vdW-DF2": [10.5, 11.6, 12.4], "optB88-vdW": [8.4, 10.0, 11.0], "HSE06-D3(BJ)": [8.7, 10.1, 11.1], "ωB97M-V": [9.1, 10.5, 11.4], "spread": [2.1, 1.6, 1.4]}}}, "reactions": "None was found, of the sorts that are searched."}}, "inhibitor_layers": {"TiN(100)": {"form": "a layer of C₂H₅S and C₂H₅ from Et₂S, held by S–Ti bonds (Et₂S → C₂H₅S* + C₂H₅*)", "doubts": ["Some of these results are doubtful; see the notes after them."], "molecules_in_the_cell": 4, "molecules_per_nm2": 2.2, "height_Å": 4.5, "bonds_to_the_face_of_its_largest_fragment": {"S–Ti": {"for_each_molecule": 1.5, "mean_Å": 2.55}}, "share_of_the_face_hidden_from_above": 0.86, "widest_opening_from_above_Å": 1.8, "widest_opening_with_one_missing_Å": 4.2, "energy_of_adding_the_first_eV": {"r²SCAN+rVV10": -1.61, "rev-vdW-DF2": -1.19, "optB88-vdW": -1.43, "spread": "0.42 eV (26%)"}, "loss_by_heat": {"equation": "C₂H₅S* → C₂H₅* + S*", "doubts": ["Some of these results are doubtful; see the notes after them."], "top_eV": {"r²SCAN+rVV10": 1.59, "rev-vdW-DF2": 1.7, "optB88-vdW": 1.6, "spread": "0.11 eV (7%)"}, "reaction_energy_eV": {"r²SCAN+rVV10": 0.56, "rev-vdW-DF2": 0.79, "optB88-vdW": 0.66, "spread": "0.23 eV (41%)"}, "vibrations": "calculated and estimated", "log10_rate_of_crossing_its_top_per_molecule_per_second": {"r²SCAN+rVV10": [-5.0, -1.5, 1.0], "rev-vdW-DF2": [-6.3, -2.5, 0.1], "optB88-vdW": [-5.2, -1.6, 0.8], "spread": [1.3, 1.0, 0.9]}, "notes_on_the_results": {"doubts": ["By r²SCAN+rVV10 at 250 °C its product mostly falls back, so its rate of crossing is an upper limit on its decomposing by this path.", "In C₂H₅S* → C₂H₅* + S* nothing was followed to the gas. Its products lie where the path ended, which may be far above their lowest places. So the molecule may decompose nearly as fast as it crosses that top."]}}, "loss_by_H₂": {"equation": "C₂H₅S* + H₂ → C₂H₆S + H*", "top_eV": {"r²SCAN+rVV10": 0.43, "rev-vdW-DF2": 0.48, "optB88-vdW": 0.51, "spread": "0.08 eV (19%)"}, "note": "In r²SCAN+rVV10 its top is crossed far faster than this, and the rate is set by the escape of what leaves.", "reaction_energy_with_the_by_product_adsorbed_eV": {"r²SCAN+rVV10": 0.4, "rev-vdW-DF2": 0.49, "optB88-vdW": 0.48, "spread": "0.09 eV (22%)"}, "reaction_energy_with_the_by_product_in_the_gas_eV": {"r²SCAN+rVV10": 1.62, "rev-vdW-DF2": 1.6, "optB88-vdW": 1.73, "spread": "0.13 eV (8%)"}, "vibrations": "calculated", "log10_rate_per_molecule_per_second": {"r²SCAN+rVV10": [-10.7, -7.1, -4.7], "rev-vdW-DF2": [-10.4, -6.9, -4.5], "optB88-vdW": [-12.0, -8.2, -5.6], "spread": [1.6, 1.3, 1.1]}}, "notes_on_the_results": {"doubts": ["The program warned of the cell with 5 molecules (density in vacuum)."]}}, "Si₃N₄": {"no_layer": "No layer was built, since by r²SCAN+rVV10 the whole molecule leaves within a second even at 100 °C, and no reaction that was found would leave a lasting product within an hour at 1 kPa and up to 400 °C."}}, "precursor_on_a_full_layer": {"TiN(100)": {"note": "These take the layer as given, though r²SCAN+rVV10 doesn't show it to stay at 350 °C.", "cell": "1.78 nm², with 220 atoms in the slab and its layer, 2×2 k-points and a cutoff of 540 eV", "not_searched": ["No further reaction was searched, since in the learned potential the precursor reacts freely with the face itself."], "whole_molecule": {"held_by": "bonding of its O to the face's Ti", "shortest_distances_Å": {"its O to the face's Ti": 1.75}, "height_of_its_Ru_above_the_undisturbed_layer's_highest_heavy_atom_Å": -1.6, "bader_charge_of_the_bound_molecule_e": -1.93, "binding_energy_eV": {"r²SCAN+rVV10": -5.56, "rev-vdW-DF2": -4.5, "optB88-vdW": -4.93, "spread": "1.06 eV (19%)"}, "vibrations": "estimated", "desorption": {"log10_prefactor_per_second_at_250_C": 17.8, "log10_rate_constant_per_second": {"r²SCAN+rVV10": [-48.1, -35.5, -26.9], "rev-vdW-DF2": [-35.6, -25.3, -18.4], "optB88-vdW": [-40.7, -29.5, -21.9], "spread": [12.5, 10.2, 8.5]}}}, "fastest_reaction_by_r²SCAN+rVV10_at_250_C": {"equation": "RuO₄ → RuO₃* + O*", "doubts": ["Some of these results are doubtful; see the notes after them."], "sort": "scission of its Ru–O bond", "lengths_at_its_top_Å": {"Ru–O, parting": 3.08}, "barrier_eV": {"r²SCAN+rVV10": 0.15, "rev-vdW-DF2": 0.09, "optB88-vdW": 0.08, "spread": "0.07 eV (47%)"}, "top_eV": {"r²SCAN+rVV10": -5.41, "rev-vdW-DF2": -4.42, "optB88-vdW": -4.86, "spread": "0.99 eV (18%)"}, "reaction_energy_eV": {"r²SCAN+rVV10": -6.15, "rev-vdW-DF2": -5.09, "optB88-vdW": -5.54, "spread": "1.06 eV (17%)"}, "vibrations": "from the clean face and estimated", "log10_prefactor_per_second_at_250_C": 13.2, "notes_on_the_results": {"doubts": ["Its saddle wasn't followed down to the reactants and the products.", "Other bonds changed too, or an inhibitor was pushed up, and the energies include that."]}}, "log10_rate_of_the_fastest_reaction_per_site_per_second": {"r²SCAN+rVV10": [4.3, 4.2, 4.2], "rev-vdW-DF2": [4.3, 4.2, 4.2], "optB88-vdW": [4.3, 4.2, 4.2], "spread": [0.0, 0.0, 0.0]}}}, "precursor_on_a_layer_with_one_molecule_missing": {"TiN(100)": {"note": "These take the layer as given, though r²SCAN+rVV10 doesn't show it to stay at 350 °C.", "cell": "1.78 nm², with 205 atoms in the slab and its layer, 2×2 k-points and a cutoff of 540 eV", "not_searched": ["No further reaction was searched, since in the learned potential the precursor reacts freely with the face itself."], "whole_molecule": "No adsorbed state in which it stays whole is given.", "fastest_reaction_by_r²SCAN+rVV10_at_250_C": {"equation": "RuO₄ → RuO₃* + O*", "doubts": ["Some of these results are doubtful; see the notes after them."], "sort": "scission of its Ru–O bond", "reaction_energy_eV": {"r²SCAN+rVV10": -8.06, "rev-vdW-DF2": -6.65, "optB88-vdW": -7.07, "spread": "1.41 eV (17%)"}, "vibrations": "from the clean face", "notes_on_the_results": {"doubts": ["A constrained structure stands in for its transition state, so its rate is rough.", "No top was located before its product, and none is given. A constrained structure beyond that product stands in for one in its rates, which would be about the same without it.", "Other bonds changed too, or an inhibitor was pushed up, and the energies include that."]}}, "log10_rate_of_the_fastest_reaction_per_site_per_second": {"r²SCAN+rVV10": [4.3, 4.3, 4.2], "rev-vdW-DF2": [4.3, 4.3, 4.2], "optB88-vdW": [4.3, 4.3, 4.2], "spread": [0.0, 0.0, 0.0]}, "other_reactions": [{"equation": "RuO₄ → its products* (Ru–O parted)", "doubts": ["Some of these results are doubtful; see the notes after them."], "r²SCAN+rVV10": {"reaction_energy_eV": -8.29}, "notes_on_the_results": {"doubts": ["No barrier was found.", "That nothing hinders its way from the gas is the learned potential's finding alone.", "The search moved inhibitors by up to 1.7 Å across the face, and the energies include that. No barrier to those moves was calculated, so the layer may block more than this shows."]}}], "notes_on_the_results": {"doubts": ["No sound bound state of the whole precursor was found, but a pose reacted as DFT relaxed it."]}}}, "comparison": {"about": "These are calculated steps on ideal slabs, and no forecast of whether or where a film grows, even where the methods agree. A rule that we built on such steps called 22 of 50 published cases of selective deposition rightly (44%), where always saying “no selectivity” gets 25. What follows comes from the same states as the rates above. The precursor's uptake is how often an empty site gains it for at least a second. Where the bound molecule stays that long, every collision is assumed to count, less any that a calculated saddle before that state turns back. Otherwise it's the collisions times the chance of its likeliest reaction that leaves its central atom there. It has a range where a product can fall back or carry that atom off, or where the whole molecule, if it ignored its neighbours, would fill most sites but leaves within a second, as the further step that uses that state up takes a second or no time. Where r²SCAN+rVV10 has a by-product leave within that second, its calculated exit is the further step, and gives no range. By our own criterion the inhibitor stays where a lone molecule takes the layer's form within 100 s at 100 Pa, and then can't return to the gas within a second. A form that loses an H to a metal, or an acidic one to a bare metallic nitride's N or a metal's adsorbed O (whose hop to the metal is assumed), stays instead unless it's over 0.2 eV uphill in free energy, with that H adsorbed or gone as H₂ at 0.1 Pa, and always where we lack the H's energy. The layer is then taken to be complete, unless heat removes one of its molecules, or takes one over the top of a scission on a metal (other than a β hydrogen's), within a second, which may only thin it, and the precursor then has no rate. Nor has it where a form that wouldn't last crosses such a top, or loses one of two fragments other than H, sooner than it returns to the gas. Otherwise, where no form stays the surface is taken to be clean, though a few molecules may still break there, and where only another form does, whose layer wasn't calculated, the precursor has no rate. A layer is full by our own cut-off on what a further molecule gains, and a missing molecule's site is as it was before the inhibitor came. Further bonds, cross-links and reactions of a molecule's leftover ligands are left out, and only a few sorts of loss were searched. A form that has given off a by-product is assumed not to return, though on a hydroxylated oxide it might, by taking a neighbouring OH's proton.", "the_inhibitor's_fate": {"TiN(100)": {"r²SCAN+rVV10": ["stays", "stays", "stays in another form"], "rev-vdW-DF2": ["stays", "stays but may not fill its layer", "doesn't stay but may leave fragments"], "optB88-vdW": ["stays", "stays", "stays in another form"]}, "Si₃N₄": {"r²SCAN+rVV10": ["doesn't stay", "doesn't stay", "doesn't stay"], "rev-vdW-DF2": ["doesn't stay", "doesn't stay", "doesn't stay"], "optB88-vdW": ["doesn't stay", "doesn't stay", "doesn't stay"], "HSE06-D3(BJ)": ["doesn't stay", "doesn't stay", "doesn't stay"], "ωB97M-V": ["doesn't stay", "doesn't stay", "doesn't stay"]}}, "log10_of_the_precursor's_uptake_on_TiN(100)_over_that_on_Si₃N₄": {"without the inhibitor": {"r²SCAN+rVV10": ["7.5 to 10.4", "6.9 to 9.2", "6.4 to 8.4"], "rev-vdW-DF2": [9.5, 9.0, "7.8 to 10.1"], "optB88-vdW": [7.9, 7.3, "6.7 to 8.4"], "spread": [2.5, 2.1, 1.7]}}, "at_250_C": {"the inhibitor": "By r²SCAN+rVV10, on TiN(100) the inhibitor stays, and on Si₃N₄ it doesn't stay. On TiN(100) heat breaks up a better-held molecule of the layer in very roughly 10^1 s (C₂H₅S* → C₂H₅* + S*, +0.6 eV), though its fragments may rejoin. What that leaves can differ from the calculated gap.", "without the inhibitor": "By r²SCAN+rVV10, on TiN(100) the precursor binds by 8.8 eV and stays, and is assumed to be taken up at every collision, which is an upper limit, as any barrier on its way in is left out. On TiN(100) its bound state already has a bond far longer than in the gas, and so is partly reacted. On Si₃N₄ the precursor is taken up by reacting (RuO₄ → RuO₄*, with new covalent bonds), at about 10^-5 s⁻¹, or at about 10^-3 s⁻¹ if the product of another path (N–H* + RuO₄ → N–RuO₃(OH)*), which can fall back, is used up at once. Its calculated uptake is at least tenfold faster on TiN(100) by all 3 methods."}}, "run_times": {"about": "Measured hours of all the calculations that this pair draws on, most of which other records share. A card is a GPU.", "programs": ["dft", "dft", "PET-MAD-S 1.6.0", "dft-python", "simple-dftd3 1.7"], "r²SCAN+rVV10": {"core_hours": 1913.56}, "rev-vdW-DF2": {"core_hours": 166.83}, "optB88-vdW": {"core_hours": 175.01}, "HSE06-D3(BJ)": {"core_hours": 0.11, "card_hours": 0.09}, "ωB97M-V": {"core_hours": 0.24, "card_hours": 0.03}, "searches, and other runs": {"core_hours": 560.92, "card_hours": 0.1}}}